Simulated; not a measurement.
{"formula": "KAsO3", "space_group": "Pbcn", "property": "Bader charges", "method": {"name": "r²SCAN, with Bader's analysis of the density", "program": "our DFT code", "known_error": "In our tests on over 100 crystals, our DFT code's and VASP's mean charges of an element differed by 0.01 e in the median, and by about 0.3 e at most, in perchlorates, where our DFT code's match a calculation with all the electrons."}, "notes": ["A Bader charge is not an oxidation state: in a salt it's usually smaller, and in an alloy it also counts how the atoms share the space.", "Our own script averages the atoms' charges, and gives any maximum of the density on a bond between two like atoms of a non-metal or metalloid to those atoms.", "The remaining notes are on the crystal's structure and ground state.", "The gap in r²SCAN is typically 20 to 30% too narrow, by our tests."], "values": {"mean_charges_e": {"K": 0.89, "As": 2.77, "O": -1.22}, "mean_basin_volumes_Å3": {"K": 18.8, "As": 8.4, "O": 17.4}}, "structure": {"cell": {"a": 11.373, "b": 11.504, "c": 4.904}, "sites": [["K", "4c", 0, 0.1098, 0.25], ["K", "4c", 0, 0.6896, 0.25], ["As", "8d", 0.2304, 0.4114, 0.2192], ["O", "8d", 0.1263, 0.1002, 0.7475], ["O", "8d", 0.1393, 0.3058, 0.2891], ["O", "8d", 0.1865, 0.4582, 0.8895]], "relaxed_in": "r²SCAN", "starting_structure": "a measured one from the Crystallography Open Database"}, "ground_state": {"method": "r²SCAN", "program": "our DFT code", "energy_above_hull_meV_per_atom": 0, "magnetic_order": "none"}, "run_times": {"this_property": ["Our DFT code, r²SCAN single point with Bader charges (40 atoms, 72 k-points): 23 s on 16 vCPUs (AMD EPYC)."]}}